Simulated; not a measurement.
{"formula": "Y3HfGa12", "space_group": "P4/mmm", "property": "Bader charges", "method": {"name": "r²SCAN, with Bader's analysis of the density", "program": "our DFT code", "known_error": "In our tests on over 100 crystals, our DFT code's and VASP's mean charges of an element differed by 0.01 e in the median, and by about 0.3 e at most, in perchlorates, where our DFT code's match a calculation with all the electrons."}, "notes": ["Sites are numbered by element in the order of the structure's list, and are given only where an element's atoms differ by 0.05 e or more.", "A Bader charge is not an oxidation state: in a salt it's usually smaller, and in an alloy it also counts how the atoms share the space.", "Our own script averages the atoms' charges, and gives any maximum of the density on a bond between two like atoms of a non-metal or metalloid to those atoms.", "Electrons between the atoms, as in an electride, count as an atom's unless the density has a maximum there.", "The values leave out spin–orbit coupling."], "structure": {"cell": {"a": 4.2, "c": 16.803}, "sites": [["Y", "1a", 0, 0, 0], ["Y", "2g", 0, 0, 0.2565], ["Hf", "1b", 0, 0, 0.5], ["Ga", "1c", 0.5, 0.5, 0], ["Ga", "1d", 0.5, 0.5, 0.5], ["Ga", "2h", 0.5, 0.5, 0.2512], ["Ga", "4i", 0, 0.5, 0.1277], ["Ga", "4i", 0, 0.5, 0.3823]], "relaxed_in": "r²SCAN", "starting_structure": "a calculated one from the Alexandria database"}, "values": {"mean_charges_e": {"Y": 1.47, "Hf": 1.3, "Ga": -0.48}, "charges_of_unlike_sites_e": {"Ga1": -0.49, "Ga2": -0.41, "Ga3": -0.5, "Ga4": -0.47, "Ga5": -0.48}, "mean_basin_volumes_Å3": {"Y": 15.0, "Hf": 15.4, "Ga": 19.7}}, "ground_state": {"method": "r²SCAN", "program": "our DFT code", "energy_above_hull_meV_per_atom": 48, "magnetic_order": "none"}, "run_times": {"this_property": ["Our DFT code, r²SCAN single point with Bader charges (16 atoms, 726 k-points): 25 s on 16 vCPUs (AMD EPYC)."]}}